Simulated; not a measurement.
{"formula": "Ba2PbB6O12", "space_group": "R-3c", "property": "phonon spectrum", "method": {"name": "harmonic phonons by finite displacements in r²SCAN", "program": "The DFT code for the forces and phonopy 4.13 for the interpolation, with our own scripts for the force constants and sums", "known_error": "In our tests of r²SCAN on insulators without moments, the highest optical frequency at Γ, without any longitudinal shift, was typically 1.3% from the measured one (91 crystals) and the entropy at 298 K 1.2% (62), with nine in ten within about 6 and 4%, but one soft polar mode was 30% too low."}, "notes": ["The force constants are from frozen waves at 4 distinct wavevectors, on a superlattice that is at least 14 Å across.", "The LO–TO splitting is from Born charges and ε∞ found by perturbation theory with r²SCAN.", "The sums over the modes are given whether or not the crystal survives to each temperature, and leave out anharmonicity and thermal expansion.", "An instability between the calculated wavevectors could be missed, as could a weak one to a uniform strain.", "The Debye temperature is that of a Debye spectrum with the same mean frequency, and can lie far from the usual one, which rests on the sound waves.", "The dispersion's lines are in the reciprocal axes of the conventional cell, and run from Γ up to the wave that doubles the primitive cell. A point with * is interpolated, which is least sure for the lowest branches, and can make a real mode imaginary. At ζ = 0 the longitudinal modes have their shift for that direction. Only the lowest and the highest modes are listed, and … stands for the rest.", "Wavevectors q are in the reciprocal axes of the conventional cell.", "The vibrations are calculated without spin–orbit coupling, which can shift them with such heavy atoms.", "The remaining notes are on the crystal's structure and ground state.", "The gap in r²SCAN is typically 20 to 30% too narrow, by our tests.", "With spin–orbit coupling a gap in r²SCAN is usually too narrow, so it needn't be nearer the real one than the gap without."], "values": {"has_imaginary_modes": false, "highest_frequency_cm-1": 1528, "optical_frequencies_at_gamma_cm-1": [37, 37, 42, 42, 61, 73, 79, 79, 79, 85, 90, 90, 97, 97, 106, 106, 106, 114, 114, 115, 115, 115, 121, 126, 127, 127, 133, 133, 136, 140, 140, 144, 144, 145, 145, 153, 166, 166, 169, 169, 188, 188, 195, 195, 210, 214, 215, 215, 265, 308, 309, 390, 390, 393, 393, 399, 399, 402, 402, 477, 477, 480, 480, 481, 481, 484, 484, 601, 606, 608, 611, 626, 629, 633, 637, 680, 680, 689, 689, 699, 699, 707, 707, 708, 739, 752, 756, 776, 777, 778, 779, 964, 964, 965, 965, 969, 969, 970, 970, 1122, 1122, 1122, 1122, 1230, 1230, 1242, 1242, 1251, 1251, 1263, 1263, 1388, 1388, 1395, 1395, 1398, 1398, 1405, 1405, 1492, 1511, 1512, 1526], "frequencies_at_zone_boundary_cm-1": {"q = (0, 0, 3/2)": [18, 18, 18, 18, 40, 40, 64, 64, 64, 64, 78, 78, 97, 97, 97, 97, 105, 105, 105, 105, 112, 112, 118, 118, 124, 124, 124, 124, 133, 133, 136, 136, 136, 136, 145, 145, 145, 145, 160, 160, 173, 173, 173, 173, 204, 204, 208, 208, 208, 208, 271, 271, 308, 308, 391, 391, 391, 391, 401, 401, 401, 401, 478, 478, 478, 478, 483, 483, 483, 483, 602, 602, 610, 610, 627, 627, 636, 636, 683, 683, 683, 683, 704, 704, 704, 704, 742, 742, 755, 755, 777, 777, 779, 779, 965, 965, 965, 965, 970, 970, 970, 970, 1122, 1122, 1122, 1122, 1234, 1234, 1234, 1234, 1259, 1259, 1259, 1259, 1390, 1390, 1390, 1390, 1403, 1403, 1403, 1403, 1498, 1498, 1522, 1522], "q = (0, 1/2, 1)": [24, 40, 55, 56, 60, 65, 69, 69, 71, 72, 76, 86, 86, 90, 93, 94, 95, 97, 105, 107, 109, 109, 113, 117, 118, 120, 121, 131, 137, 138, 138, 140, 142, 146, 147, 148, 154, 157, 158, 164, 165, 171, 184, 184, 186, 198, 205, 208, 210, 221, 222, 235, 265, 274, 386, 392, 394, 397, 406, 410, 413, 420, 474, 476, 476, 478, 478, 479, 483, 484, 602, 604, 607, 608, 628, 629, 629, 632, 679, 683, 687, 691, 699, 701, 703, 708, 717, 721, 749, 749, 777, 777, 779, 779, 965, 966, 967, 969, 970, 970, 972, 973, 1122, 1122, 1122, 1122, 1231, 1241, 1245, 1253, 1260, 1269, 1277, 1299, 1387, 1390, 1395, 1399, 1407, 1409, 1444, 1477, 1505, 1508, 1522, 1527], "q = (1/2, 0, 1/2)": [38, 38, 54, 54, 59, 59, 68, 68, 74, 74, 82, 82, 87, 87, 93, 93, 98, 98, 102, 102, 111, 111, 114, 114, 124, 124, 129, 129, 131, 131, 138, 138, 144, 144, 145, 145, 155, 155, 165, 165, 172, 172, 177, 177, 197, 197, 203, 203, 214, 214, 231, 231, 270, 270, 388, 388, 397, 397, 405, 405, 418, 418, 474, 474, 477, 477, 478, 478, 483, 483, 603, 603, 608, 608, 628, 628, 631, 631, 684, 684, 684, 684, 704, 704, 705, 705, 718, 718, 749, 749, 777, 777, 779, 779, 966, 966, 967, 967, 971, 971, 972, 972, 1122, 1122, 1122, 1122, 1236, 1236, 1248, 1248, 1263, 1263, 1291, 1291, 1389, 1389, 1395, 1395, 1408, 1408, 1461, 1461, 1508, 1508, 1525, 1525]}, "dispersion_cm-1": {"(ζ, 0, 0)": {"ζ = 0": [0, 0, 0, 37, 37, 42, 42, 61, 73, 79, 79, 79, 85, 90, 90, 97, 97, 105, 105, 106, 114, 114, 115, 115, "…", 1492, 1504, 1511, 1512, 1526], "ζ = 3/4*": [27, 35, 41, 47, 56, 59, 65, 68, 69, 74, 80, 81, 89, 90, 92, "…", 1460, 1500, 1506, 1521, 1525], "ζ = 3/2": [24, 40, 55, 56, 60, 65, 69, 69, 71, 72, 76, 86, 86, 90, 93, "…", 1477, 1505, 1508, 1522, 1527]}, "(ζ, ζ, 0)": {"ζ = 0": [0, 0, 0, 37, 37, 42, 42, 61, 73, 79, 79, 79, 85, 90, 90, 97, 97, 105, 105, 106, 114, 114, 115, 115, "…", 1492, 1504, 1511, 1512, 1526], "ζ = 1/3*": [36, 37, 48, 50, 59, 61, 69, 70, 74, 76, 77, 77, 89, 91, 92, "…", 1461, 1461, 1507, 1507, 1525, 1526], "ζ = 1/2": [24, 40, 55, 56, 60, 65, 69, 69, 71, 72, 76, 86, 86, 90, 93, "…", 1477, 1505, 1508, 1522, 1527]}, "(0, 0, ζ)": {"ζ = 0": [0, 0, 0, 37, 37, 42, 42, 61, 73, 79, 79, 85, 90, 90, 97, 97, 105, 105, 106, 114, 114, 115, 115, 115, 115, "…", 1405, 1405, 1492, 1511, 1512, 1526], "ζ = 3/4*": [9, 9, 21, 28, 28, 52, 52, 55, 74, 74, 74, 83, 92, 92, 100, 100, 103, 103, 108, 109, 109, 114, 116, "…", 1405, 1405, 1494, 1504, 1518, 1525], "ζ = 3/2": [18, 18, 18, 18, 40, 40, 64, 64, 64, 64, 78, 78, 97, 97, 97, 97, 105, 105, 105, 105, 112, 112, 118, 118, 124, 124, 124, 124, 133, 133, 136, 136, 136, 136, 145, 145, 145, 145, 160, 160, 173, 173, 173, 173, 204, 204, "…", 1259, 1259, 1259, 1259, 1390, 1390, 1390, 1390, 1403, 1403, 1403, 1403, 1498, 1498, 1522, 1522]}}, "density_of_states": {"bin_width_cm-1": 100, "percent_of_modes": [14, 23, 6, 3, 10, 0, 10, 9, 0, 6, 0, 3, 6, 3, 3, 3]}, "mean_frequency_cm-1": 559, "mean_frequency_by_element_cm-1": {"Ba": 95, "Pb": 80, "B": 905, "O": 503}, "debye_temperature_of_the_mean_frequency_K": 1072, "widest_gap_cm-1": 185, "branch_groups": [{"branches": 54, "range_cm-1": [0, 309], "kinetic_energy_percent": {"O": 58, "Ba": 22, "Pb": 11}}, {"branches": 8, "range_cm-1": [386, 420], "kinetic_energy_percent": {"O": 98}}, {"branches": 8, "range_cm-1": [473, 484], "kinetic_energy_percent": {"O": 79, "B": 21}}, {"branches": 4, "range_cm-1": [601, 612], "kinetic_energy_percent": {"O": 67, "B": 33}}, {"branches": 4, "range_cm-1": [626, 637], "kinetic_energy_percent": {"O": 75, "B": 25}}, {"branches": 4, "range_cm-1": [679, 691], "kinetic_energy_percent": {"B": 86, "O": 14}}, {"branches": 8, "range_cm-1": [699, 756], "kinetic_energy_percent": {"B": 77, "O": 23}}, {"branches": 4, "range_cm-1": [776, 779], "kinetic_energy_percent": {"O": 97}}, {"branches": 8, "range_cm-1": [964, 973], "kinetic_energy_percent": {"O": 87, "B": 13}}, {"branches": 4, "range_cm-1": [1122, 1122], "kinetic_energy_percent": {"B": 52, "O": 48}}, {"branches": 8, "range_cm-1": [1230, 1300], "kinetic_energy_percent": {"B": 67, "O": 33}}, {"branches": 12, "range_cm-1": [1387, 1528], "kinetic_energy_percent": {"B": 73, "O": 27}}], "zero_point_energy_meV_per_atom": 103.9, "vibrational_free_energy_meV_per_atom": {"50 K": 103, "100 K": 101, "200 K": 90, "298 K": 73, "600 K": -7, "1000 K": -164}, "vibrational_entropy_J_per_K_mol_atoms": {"50 K": 2.4, "100 K": 6.7, "200 K": 13.7, "298 K": 19.2, "600 K": 31.7, "1000 K": 42.9}, "isochoric_heat_capacity_J_per_K_mol_atoms": {"50 K": 4.3, "100 K": 8.1, "200 K": 12.2, "298 K": 15.2, "600 K": 20.5, "1000 K": 23.0}, "isochoric_specific_heat_at_298_K_J_per_g_K": 0.432, "mean_on_site_force_constant_N_per_m": {"Ba": 89, "Pb": 105, "B": 649, "O": 382}, "rms_displacement_along_one_axis_at_298_K_Å": {"Ba": 0.114, "Pb": 0.112, "B": 0.115, "O": 0.134}, "rms_displacement_along_one_axis_at_0_K_Å": {"Ba": 0.04, "Pb": 0.036, "B": 0.059, "O": 0.066}, "rms_displacement_by_axis_at_298_K_Å": {"Ba": {"c": 0.139, "perpendicular to c": 0.098}, "Pb": {"c": 0.132, "perpendicular to c": 0.1}, "B": {"c": 0.146, "perpendicular to c": 0.095}, "O": {"c": 0.183, "perpendicular to c": 0.1}}}, "structure": {"cell": {"a": 7.225, "c": 37.337}, "sites": [["Ba", "12c", 0, 0, 0.1484], ["Pb", "6a", 0, 0, 0.25], ["B", "36f", 0.0389, 0.2134, 0.4599], ["O", "36f", 0.0067, 0.2638, 0.7961], ["O", "36f", 0.0372, 0.2069, 0.5413]], "relaxed_in": "r²SCAN", "starting_structure": "a calculated one from the Materials Project"}, "ground_state": {"method": "r²SCAN", "program": "dft", "energy_above_hull_meV_per_atom": 9, "magnetic_order": "none"}, "notes_on_the_results": {"notes": ["The optical frequencies at Γ are without the shift of the longitudinal modes, which takes none above the highest.", "The zone's boundary is listed only where a wave doubles the cell. The softest mode there has 38% of its kinetic energy on Ba, 27% on O and 26% on Pb, and moves the atoms mostly perpendicular to c."]}, "run_times": {"this_property": ["r²SCAN single point (42 atoms, 32 k-points): 22 s on 4 vCPUs (AMD EPYC).", "r²SCAN single point, 97 runs: from 13 s (42 atoms, 32 k-points) to 37 s (84 atoms, 16 k-points) on 16 vCPUs, summing to 44 min.", "r²SCAN DFPT permittivity and Born charges with their ground state (42 atoms, 25 k-points, further k-points of its own for the field's response): 20 s on 16 vCPUs (AMD EPYC).", "phonopy, phonon spectrum and thermal properties from given force constants (42 atoms): 17 s on 4 vCPUs (AMD EPYC).", "phonopy, phonon density of states from given force constants (42 atoms): 4 s on 4 vCPUs (AMD EPYC).", "phonopy, phonon dispersion from given force constants (42 atoms): 3 s on 4 vCPUs (AMD EPYC).", "Together these used 12 vCPU-hours."]}}